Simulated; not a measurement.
{"material": "amorphous Si₈₈Zr₁₂ oxynitride with 72% N", "nominal_atomic_percent": {"N": 42.86, "O": 16.67, "Si": 35.62, "Zr": 4.86}, "how_its_cells_were_made": "The learned potential PET-MAD-S 1.6 cooled 6 melts of about 100 atoms (starting temperature 3600 to 4200 K) at 79 to 93 K/ps, with its pressure corrected to DFT's, to 45% of their starting temperature, and then to 300 K in a few ps. VASP, in r²SCAN+rVV10 without spin, then relaxed each glass's atoms and volume at 0 K. Springs kept the hot anions from pairing. So fast a quench leaves more disorder than a real glass has, and the composition may really crystallise or unmix.", "cell": "Number 2 of 6. One cell's values scatter about the glass's.", "atoms_in_the_cell": {"N": 44, "O": 16, "Si": 36, "Zr": 5}, "structure": {"method": "A learned potential's quench, last relaxed in r²SCAN+rVV10 by our DFT code.", "cubic_cell_side_angstrom": 10.53, "positions_angstrom": {"N": [[2.54, 3.08, 1.21], [4.42, 3.99, 10.01], [0.14, 5.38, 7.44], [4.98, 4.37, 2.31], [6.04, 3.01, 5.89], [1.37, 4.91, 9.87], [6.1, 0.14, 9.65], [6.16, 0.3, 2.0], [4.89, 0.64, 7.48], [2.29, 3.9, 3.93], [8.72, 7.34, 4.26], [2.58, 5.75, 2.24], [4.34, 10.43, 4.98], [3.77, 0.71, 0.29], [8.36, 1.3, 0.09], [7.25, 4.61, 0.77], [7.0, 0.77, 5.57], [9.05, 7.0, 1.25], [1.44, 0.04, 4.73], [8.02, 4.79, 3.32], [4.06, 7.8, 6.13], [10.41, 2.52, 9.13], [1.5, 8.23, 0.42], [8.48, 0.61, 8.18], [8.05, 2.38, 2.6], [9.95, 4.17, 1.09], [0.07, 8.96, 2.63], [3.74, 4.66, 6.18], [6.62, 2.73, 8.64], [5.43, 8.35, 3.67], [3.53, 2.05, 5.56], [0.03, 10.05, 9.99], [5.33, 8.75, 0.98], [0.19, 6.02, 3.07], [8.63, 3.53, 6.64], [5.77, 5.72, 4.63], [2.59, 2.55, 8.86], [9.06, 5.48, 9.46], [2.76, 6.55, 7.84], [8.7, 7.22, 6.86], [6.41, 5.3, 7.11], [4.84, 8.43, 8.72], [9.39, 9.78, 5.99], [1.19, 3.24, 6.51]], "O": [[2.22, 9.11, 8.28], [2.07, 6.28, 5.04], [6.84, 9.22, 7.19], [7.89, 9.11, 2.47], [6.03, 2.35, 0.69], [0.56, 8.11, 5.2], [10.12, 4.76, 4.98], [1.35, 0.49, 1.53], [6.3, 6.6, 2.13], [4.33, 6.59, 0.16], [0.33, 7.36, 8.76], [9.81, 1.66, 5.1], [6.92, 7.07, 9.93], [3.25, 1.27, 2.98], [0.75, 0.8, 7.3], [2.78, 8.53, 3.68]], "Si": [[3.0, 0.83, 4.52], [10.21, 4.08, 6.44], [5.19, 1.24, 5.89], [7.98, 6.1, 0.2], [5.2, 10.44, 0.61], [7.28, 1.47, 1.45], [0.7, 9.61, 1.11], [3.21, 4.09, 2.45], [10.18, 4.05, 9.96], [3.18, 6.25, 6.19], [9.08, 8.04, 2.6], [9.31, 5.72, 3.95], [0.13, 0.48, 5.79], [1.36, 5.91, 8.46], [1.2, 9.03, 4.0], [3.44, 8.11, 7.82], [9.52, 8.13, 5.63], [5.64, 9.86, 8.19], [9.47, 6.39, 8.08], [7.08, 3.62, 7.3], [5.63, 3.95, 0.68], [5.38, 4.58, 5.84], [2.64, 3.45, 5.57], [1.65, 5.48, 3.7], [6.34, 5.31, 3.09], [4.2, 8.83, 4.67], [8.46, 3.87, 1.85], [1.06, 8.8, 9.4], [6.29, 9.19, 2.47], [5.41, 7.65, 10.16], [2.72, 1.37, 1.45], [7.96, 10.45, 6.69], [7.33, 1.33, 9.23], [9.64, 0.92, 9.49], [1.2, 2.26, 7.96], [2.74, 3.73, 10.12]], "Zr": [[6.66, 7.03, 6.12], [8.0, 2.41, 4.77], [4.59, 1.94, 9.17], [0.55, 6.25, 1.09], [4.29, 7.03, 2.11]]}}, "density": {"method": "The volume that VASP's r²SCAN+rVV10 gave after the learned potential's quench.", "known_error": "It was 4% from the measured density (root mean square) in 45 oxide glasses and dense films.", "g_per_cm3": 3.33}, "thermal_conductivity": {"method": "Calculated by the harmonic theory of Allen and Feldman, in r²SCAN+rVV10 without spin, by our plane-wave PAW DFT code. That relaxed the cell's atoms again at its volume, to 0.003 eV/Å, and found its force constants by perturbation theory, at 500 eV and Γ. They were interpolated to 4×4×4 wavevectors, with the long-ranged forces of the Born charges. A mode's diffusivity sums its couplings to the others by the heat flux, and we gave that sum's delta function a Gaussian's standard deviation of 1.7 meV, which is four spacings of the lower half of the modes. The modes have Bose–Einstein statistics, and the structure is frozen at every temperature. Anharmonicity, the long free paths of sound waves, any electrons' heat and a film's interfaces are left out.", "known_error": "It usually reads low, and it failed its check on films. For about 55 bulk oxide glasses at room temperature, it gave a median 0.8 of the measured value, and 0.65 to 1.1 for eight in ten. About a quarter of those were measured as diffusivities, which we multiplied by our own heat capacities. For 19 oxide and nitride films the median was 0.8 too, but that range was 0.5 to 1.6, and it predicted the changes between one laboratory's films no better than assuming none. In–Zn and In–Ga–Zn oxides read 0.45 to 0.75, and no oxide of Hf or Zr could be checked. Other temperatures are nearly unchecked, and the cold values can be much lower still, as Si₃N₄'s was at 100 K.", "cautions": ["Some of these results are doubtful; see the notes after them."], "at_300_k_w_per_m_k": 1.1, "along_x_y_and_z_at_300_k_w_per_m_k": [1.17, 1.07, 1.07], "by_temperature_w_per_m_k": {"100 K": 0.415, "150 K": 0.66, "200 K": 0.85, "250 K": 0.994, "300 K": 1.1, "400 K": 1.25, "500 K": 1.35, "600 K": 1.4}, "notes_on_the_results": {"cautions": ["In this cell, halving or doubling the Gaussian changes the value at 100 K by 11%."]}}, "dielectric_response": {"method": "Perturbation theory in r²SCAN+rVV10 by our DFT code, on a shifted 2×2×2 mesh, with the ions' part from the harmonic modes at Γ. One soft mode can dominate that part in a cell.", "known_error": "These weren't themselves checked against measurements. In 356 oxide cells both constants were a median 2% above those of a method in VASP, whose static constant erred by about 25% against measured oxides. That one was 1.6 to 1.8 times too high for five of nine films with much La or Zr, and only 0.4 to 0.6 of the four highest measured constants, those of Nb₂O₅, SrTa₂O₆, LaLuO₃ and a bismuth borate.", "electronic_dielectric_constant": 4.08, "static_dielectric_constant": 9.23, "mean_born_charges_e": {"N": -2.45, "O": -2.1, "Si": 3.32, "Zr": 4.39}}, "run_times": ["r²SCAN+rVV10 relaxation, perturbation theory with a field and Allen–Feldman sums in our DFT code (101 atoms): 441 s on 16 vCPUs (AMD EPYC)."]}